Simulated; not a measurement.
{"material": "amorphous La₀.₉Ca₀.₁O₁.₄₅ on GaN", "family": "amorphous insulators on GaN and silicon carbide", "design": {"channel": "GaN", "host": "La", "guest": "Ca", "share": 0.1, "nitrogen": 0}, "what": "one cell of amorphous La₀.₉Ca₀.₁O₁.₄₅", "formula": "Ca4La34O55", "method": "Quenched from the melt with the learned potential PET-MAD, which also gave the vibrations, and relaxed with its cell in r²SCAN (our DFT code). The gap with vibrations is from one snapshot, so its difference from the gap at rest is noisy. A gap is at Γ. It passes over one filled level for every 20 anions, and up to as many empty ones that are spread over fewer than ten atoms. The optical permittivity is from r²SCAN in VASP.", "check_against_measurements": {"summary": "Barriers for holes were compared with 18 photoemission values from three groups, mostly of simple oxides on GaN. A change of insulator within one group's values was 0.63 eV off, against 1.03 eV for predicting no change, but among the metal oxides alone it was hardly better than predicting no change. Barriers for electrons failed the same check (1.6 eV off, no better than no change), and oxynitrides, the interface's own dipole and the other properties are unchecked.", "properties": {"barrier for holes": {"bar": "missed, with an error in a change of 0.63 eV, where 0.5 was allowed and predicting no change gives 1.03", "least_change_taken_as_resolved": "0.65 eV"}}, "failed": {"barrier for electrons": "an error in a change of 1.63 eV, against a bar of 0.50 and 1.60 for predicting no change"}}, "known_limit": "Against 12 measured cases on GaN and SiC, ten of this method's conduction edges were within about 0.8 eV, as often high as low. MgO's was about 3 eV too low, and that of an oxide of Al and Ti 1.5 eV too high. So a change in the barrier for electrons between insulators was no better than predicting none.", "caveats": ["By our own rule, a cell is partly crystallised if its cations' strongest Bragg peak is over half a perfect crystal's. Glassy ones have 0.15 to 0.4 of it, and some lie between.", "The hybrid's gaps of these glasses can miss those of real films by about 2 eV either way. Silica's is 9.9 eV against a measured 8.9 (Afanas'ev and Stesmans, 2000), and MgO's barriers on GaN are 2.3 eV for holes and 0.1 for electrons, against a measured 1.2 and 2.8 (Supardan and colleagues, 2019)."], "quench_ps": 13.8, "partly_crystallised": false, "density_g_cm3": 5.647, "optical_permittivity_zz": 4.076, "gap_ev": {"r2scan": 3.169, "hse06": 4.933, "dielectric_dependent_pbe0": 4.764, "dielectric_dependent_pbe0_with_vibrations": 4.479}, "cations": {"Ca": {"anions_around": 5.0, "median_bond_angstrom": 2.335}, "La": {"anions_around": 6.147, "median_bond_angstrom": 2.447}}, "largest_force_left_ev_angstrom": 0.028, "structure_from_learned_potential": {"lattice_angstrom": [[11.813, 0.0, 0.0], [0.0, 11.813, 0.0], [0.0, 0.0, 11.813]], "sites_fractional": [["O", 0.0105, 0.3061, 0.5169], ["La", 0.8996, 0.1711, 0.5948], ["O", 0.7912, 0.3947, 0.3262], ["La", 0.3468, 0.335, 0.8452], ["O", 0.5379, 0.8369, 0.5196], ["O", 0.5822, 0.6448, 0.0656], ["O", 0.0282, 0.5514, 0.1679], ["La", 0.1995, 0.8821, 0.2271], ["La", 0.6804, 0.2334, 0.3296], ["La", 0.4046, 0.7259, 0.0661], ["O", 0.9309, 0.0128, 0.7027], ["O", 0.3903, 0.8145, 0.2517], ["La", 0.125, 0.6129, 0.5609], ["Ca", 0.3979, 0.1946, 0.3912], ["O", 0.6167, 0.0131, 0.6714], ["O", 0.5634, 0.3584, 0.9718], ["O", 0.1711, 0.247, 0.7978], ["La", 0.3085, 0.6457, 0.7659], ["O", 0.4983, 0.6455, 0.6993], ["La", 0.4788, 0.4441, 0.5262], ["La", 0.7742, 0.9674, 0.8204], ["O", 0.0014, 0.8763, 0.1785], ["O", 0.1296, 0.9305, 0.8157], ["O", 0.6636, 0.9736, 0.1521], ["O", 0.9696, 0.3872, 0.9862], ["La", 0.8823, 0.6826, 0.7492], ["O", 0.3207, 0.5422, 0.1802], ["O", 0.7098, 0.1894, 0.5306], ["La", 0.0357, 0.4143, 0.7964], ["O", 0.5036, 0.396, 0.7393], ["La", 0.9269, 0.3555, 0.1828], ["La", 0.1986, 0.4561, 0.3222], ["La", 0.8789, 0.588, 0.017], ["O", 0.2389, 0.2944, 0.412], ["O", 0.379, 0.8007, 0.8697], ["O", 0.5368, 0.6137, 0.4016], ["La", 0.3087, 0.9821, 0.8934], ["La", 0.6834, 0.5671, 0.2522], ["O", 0.7657, 0.4585, 0.1039], ["Ca", 0.4801, 0.9834, 0.234], ["O", 0.1156, 0.0979, 0.5577], ["O", 0.9066, 0.013, 0.9715], ["Ca", 0.6939, 0.8059, 0.0517], ["O", 0.8824, 0.1129, 0.3497], ["O", 0.5531, 0.0763, 0.3821], ["La", 0.7727, 0.3155, 0.9408], ["O", 0.3933, 0.9819, 0.0629], ["O", 0.6066, 0.9115, 0.91], ["O", 0.2588, 0.0658, 0.2944], ["La", 0.0887, 0.1614, 0.3763], ["O", 0.8056, 0.6341, 0.4058], ["O", 0.3714, 0.5533, 0.928], ["O", 0.8519, 0.7806, 0.9255], ["O", 0.1086, 0.2833, 0.2154], ["La", 0.6625, 0.6707, 0.5404], ["O", 0.7222, 0.7934, 0.6971], ["La", 0.4619, 0.3968, 0.133], ["O", 0.0357, 0.5378, 0.4074], ["O", 0.2174, 0.4692, 0.7134], ["O", 0.998, 0.7579, 0.6136], ["O", 0.7902, 0.2133, 0.1226], ["La", 0.3773, 0.7329, 0.4326], ["La", 0.0364, 0.1153, 0.8607], ["O", 0.1566, 0.0411, 0.0169], ["La", 0.1092, 0.9124, 0.6213], ["O", 0.9101, 0.2579, 0.7762], ["La", 0.5795, 0.531, 0.8591], ["La", 0.2571, 0.1715, 0.1224], ["O", 0.7796, 0.5187, 0.8536], ["La", 0.8542, 0.0285, 0.1657], ["O", 0.1543, 0.7687, 0.3766], ["La", 0.9663, 0.6985, 0.2998], ["La", 0.5688, 0.2044, 0.693], ["O", 0.3016, 0.5481, 0.4703], ["O", 0.688, 0.1531, 0.861], ["La", 0.1801, 0.5373, 0.0396], ["O", 0.807, 0.6966, 0.1725], ["O", 0.0518, 0.6217, 0.8928], ["O", 0.263, 0.7702, 0.6134], ["O", 0.4563, 0.1964, 0.1648], ["O", 0.6743, 0.4811, 0.5667], ["La", 0.6665, 0.9811, 0.4939], ["O", 0.4285, 0.1434, 0.8531], ["O", 0.9648, 0.5279, 0.6553], ["O", 0.293, 0.3483, 0.0355], ["La", 0.0407, 0.8415, 0.9793], ["La", 0.5267, 0.8448, 0.7337], ["Ca", 0.2094, 0.2716, 0.6003], ["O", 0.2019, 0.7491, 0.065], ["La", 0.562, 0.1013, 0.0053], ["O", 0.4115, 0.251, 0.5779], ["O", 0.5218, 0.3527, 0.3434], ["La", 0.8663, 0.4529, 0.4978]]}, "structure_after_r2scan": {"lattice_angstrom": [[11.488, 0.146, 0.325], [0.146, 12.065, 0.212], [0.325, 0.212, 12.241]], "sites_fractional": [["O", 0.9959, 0.3063, 0.5215], ["La", 0.8953, 0.1794, 0.6314], ["O", 0.7897, 0.4031, 0.3333], ["La", 0.349, 0.3108, 0.8272], ["O", 0.5329, 0.8453, 0.516], ["O", 0.5723, 0.6377, 0.0964], ["O", 0.0296, 0.6132, 0.1215], ["La", 0.2002, 0.9047, 0.2309], ["La", 0.6753, 0.2442, 0.3558], ["La", 0.3905, 0.6933, 0.0572], ["O", 0.9399, 0.0307, 0.7388], ["O", 0.3865, 0.8236, 0.265], ["La", 0.107, 0.6679, 0.5316], ["Ca", 0.3903, 0.1824, 0.4244], ["O", 0.6192, 0.9969, 0.6703], ["O", 0.5664, 0.3436, 0.9146], ["O", 0.1593, 0.2435, 0.8], ["La", 0.2895, 0.6372, 0.7708], ["O", 0.4839, 0.639, 0.676], ["La", 0.4211, 0.4383, 0.5378], ["La", 0.7769, 0.9399, 0.8208], ["O", 0.9964, 0.8753, 0.1785], ["O", 0.1304, 0.9356, 0.8502], ["O", 0.6659, 0.9697, 0.1436], ["O", 0.9867, 0.4049, 0.9931], ["La", 0.8642, 0.6608, 0.7421], ["O", 0.3176, 0.5306, 0.1581], ["O", 0.7161, 0.1725, 0.534], ["La", 0.0494, 0.4231, 0.7874], ["O", 0.5233, 0.3811, 0.691], ["La", 0.9156, 0.3257, 0.1751], ["La", 0.2092, 0.4676, 0.3239], ["La", 0.855, 0.5696, 0.0227], ["O", 0.2434, 0.311, 0.4324], ["O", 0.3723, 0.7847, 0.8687], ["O", 0.5298, 0.6014, 0.4166], ["La", 0.304, 0.9657, 0.9347], ["La", 0.6676, 0.5622, 0.2664], ["O", 0.7329, 0.4221, 0.1053], ["Ca", 0.4929, 0.9792, 0.2415], ["O", 0.0927, 0.0973, 0.5547], ["O", 0.8998, 0.9646, 0.9749], ["Ca", 0.6843, 0.7992, 0.0568], ["O", 0.894, 0.1603, 0.2906], ["O", 0.5594, 0.0756, 0.3821], ["La", 0.7734, 0.3098, 0.9242], ["O", 0.3944, 0.0168, 0.0904], ["O", 0.5977, 0.9045, 0.9145], ["O", 0.2546, 0.0882, 0.3093], ["La", 0.0838, 0.1878, 0.3822], ["O", 0.7949, 0.6412, 0.4013], ["O", 0.3932, 0.5438, 0.9161], ["O", 0.8459, 0.7445, 0.9215], ["O", 0.1161, 0.3255, 0.2197], ["La", 0.6518, 0.6759, 0.5383], ["O", 0.7032, 0.7757, 0.7069], ["La", 0.4893, 0.4106, 0.0742], ["O", 0.0362, 0.5508, 0.3886], ["O", 0.2545, 0.4451, 0.7062], ["O", 0.9818, 0.7909, 0.6394], ["O", 0.8706, 0.1903, 0.0499], ["La", 0.3771, 0.744, 0.4379], ["La", 0.0247, 0.1192, 0.9017], ["O", 0.1564, 0.0785, 0.0398], ["La", 0.1068, 0.9299, 0.6611], ["O", 0.9145, 0.2794, 0.7834], ["La", 0.5905, 0.5138, 0.7915], ["La", 0.2804, 0.1864, 0.1335], ["O", 0.7882, 0.504, 0.8598], ["La", 0.8595, 0.0223, 0.1531], ["O", 0.1368, 0.7824, 0.3711], ["La", 0.9576, 0.7019, 0.2775], ["La", 0.566, 0.1821, 0.697], ["O", 0.2824, 0.5704, 0.4658], ["O", 0.7037, 0.1366, 0.8419], ["La", 0.1665, 0.4913, 0.0351], ["O", 0.7919, 0.6856, 0.1713], ["O", 0.1076, 0.5989, 0.8754], ["O", 0.2512, 0.7768, 0.6156], ["O", 0.4901, 0.2283, 0.1399], ["O", 0.74, 0.5379, 0.6338], ["La", 0.6689, 0.9785, 0.496], ["O", 0.4297, 0.1219, 0.8573], ["O", 0.9937, 0.5392, 0.6406], ["O", 0.3018, 0.3378, 0.0102], ["La", 0.0346, 0.812, 0.9899], ["La", 0.5135, 0.8391, 0.7358], ["Ca", 0.1923, 0.2556, 0.6113], ["O", 0.2241, 0.8195, 0.0626], ["La", 0.5664, 0.0953, 0.9963], ["O", 0.3865, 0.2166, 0.6084], ["O", 0.5115, 0.336, 0.3978], ["La", 0.881, 0.4684, 0.4932]]}, "run_times": ["r²SCAN and HSE06 on the channel's crystal in our DFT code (4 atoms): 11 s on 16 vCPUs (Intel Xeon).", "melt, quench and vibrations of the glass with PET-MAD, 6 runs (93 atoms): 1,670 to 1,795 s each on 4 vCPUs (AMD EPYC).", "r²SCAN relaxation of the glass in our DFT code, 6 runs (93 atoms): 299 to 1,258 s each on 16 vCPUs (AMD EPYC, Intel Xeon).", "levels of the glass in our DFT code, once with HSE06 and twice with dielectric-dependent PBE0, 6 runs (93 atoms): 325 to 815 s each on 16 vCPUs (AMD EPYC, Intel Xeon).", "melt and quench of the insulator on the channel with PET-MAD, 10 runs (275 atoms): 1,062 to 3,047 s each on 16 vCPUs (AMD EPYC).", "r²SCAN relaxation of the stack in our DFT code, 10 runs (365 atoms): 482 to 2,438 s each on 16 vCPUs (AMD EPYC, Intel Xeon)."]}